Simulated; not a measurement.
{"material": "amorphous SiO₂/largely crystalline HfO₂ with an oxide layer of 75% B and 25% Ag", "family": "dipole layers between amorphous silica and largely crystalline hafnia", "design": {"dopant": "Ag", "codopant": "B", "share": 75}, "added_cations_1e14_per_cm2": {"Ag": 1.81, "B": 5.44}, "method": "Learned potentials made this structure. NEP89 quenched the two films, and PET-MAD relaxed them, and then, with every mass set to 25 u, melted the middle of the stack at 5000 K, held it at 3200 K for 4.5 ps, cooled it to 1400 K in 9 ps and then to 100 K, and relaxed it. r²SCAN at 500 eV (PAW, Γ point, dipole correction) then relaxed it for up to 12 steps, towards 0.12 eV/Å. Atoms tagged 0 stayed where the potentials put them, and those tagged 2 moved as one body. The undoped stacks' and crystalline oxides' values were calculated beforehand in the DFT code, with the same PAW files. A threshold shift is the vacuum step of a blank, which is the same stack with a layer of HfO₂, less this stack's.", "check_against_measurements": "This method missed its check: for six elements, differences between mean shifts were 0.32 V off, where 0.25 was allowed and predicting no change gives 0.44. That supports a large change's direction, and not its size. The other quantities are unchecked. No measured shift was compared for Ag. No measured shift was compared for B.", "limits": "There is no silicon channel, gate metal or fixed charge, and the layer was put at the interface by hand. The potentials have no explicit long-range electrostatics. PET-MAD's energies favour large dipoles more than r²SCAN's do, so it probably exaggerates differences between layers. The slab's free faces can set its gap. The melt's height is fixed by an assumed volume for each oxide, which the added thickness mostly repeats.", "note": "This is one small glass. Its step scatters from glass to glass by 0.6 to 1.2 V, depending on the layer, so only the mean of many is a prediction. A state's shares are as the DFT code divides it among the atoms, and another division would give other shares.", "zero_of_the_shifts": "The blank only adds HfO₂ to HfO₂, which should shift nothing, yet its vacuum step lies 0.26 ± 0.05 V from that of the stack with no layer, for an unknown cause. So the zero of these shifts is unsure by about that much, and those from the blank were mostly more negative than the measured ones.", "threshold_shift_of_all_cells_V": {"mean": -0.613, "standard_error": 0.095, "cells": 127, "mean_from_the_stack_with_no_layer": -0.352}, "r2SCAN": {"vacuum_step_hafnia_less_silica_eV": 0.624, "slab_gap_eV": 2.686, "highest_filled_state_shares": {"Si": 0.0, "O": 0.95, "Hf": 0.05, "B": 0.0, "Ag": 0.0}, "lowest_empty_state_shares": {"Si": 0.1, "O": 0.5, "Hf": 0.0, "B": 0.0, "Ag": 0.4}, "threshold_shift_V": -2.132, "largest_force_left_eV_per_angstrom": 0.417, "dopants": {"Ag": {"effective_coordination_number": 4.37, "oxygen_bond_angstrom": 2.43, "share_of_its_oxygens_on_Si": 0.9, "share_of_its_oxygens_on_Hf": 0.3}, "B": {"effective_coordination_number": 2.93, "oxygen_bond_angstrom": 1.37, "share_of_its_oxygens_on_Si": 0.33, "share_of_its_oxygens_on_Hf": 0.72}}, "Si_O_Si_bridges": 41, "oxygens_on_one_Si": 14, "O_O_bonds": 0}, "structure_from_the_learned_potentials": {"cell_angstrom": [10.5, 10.5, 29.0], "elements": "Si O O O O O O Si O Si O O Si O Si Si O O O O O O O Si O Si Si Si O Si O O Si O Si O O O Si Si O O O O O O Si Si O O O O O O Si Si O O O O O Si Si O O O O Si O Si O Si O Hf Hf O Hf Hf Hf O O Hf Hf O O Hf Hf O Hf O O O O O O O Hf O Hf Hf O O O Hf O O O O O O Hf O O Hf O O O Hf O O O Hf O O O Hf O Hf O O O O O O O Hf Hf O Hf Hf O O O O B O Ag B O B O O B O Ag B O O O O O B", "tags": "000101010101000101100110101010011100000101101001111000110010110010111110122221212221221211212122211112212211221111111222222112211121212112212111111111111111111111", "positions_angstrom": [[4.192, 7.309, 6.492], [10.113, 2.678, 7.168], [5.676, 0.878, 5.37], [4.433, 4.561, 12.324], [7.445, 2.252, 6.876], [4.064, 8.168, 13.19], [2.158, 2.069, 6.647], [5.254, 8.529, 12.208], [2.629, 6.923, 6.265], [9.434, 0.711, 16.588], [1.363, 6.406, 8.593], [2.686, 5.858, 10.842], [7.486, 5.762, 8.826], [6.693, 7.176, 8.713], [5.198, 10.013, 6.189], [8.617, 0.248, 10.051], [8.448, 8.192, 6.626], [8.111, 5.363, 12.306], [6.548, 7.572, 12.567], [10.499, 6.681, 6.225], [5.989, 3.708, 5.502], [3.743, 3.332, 10.234], [0.794, 7.73, 10.696], [3.377, 1.341, 7.442], [8.355, 9.256, 14.367], [1.363, 6.176, 6.965], [7.198, 10.155, 15.003], [5.959, 2.256, 6.252], [5.505, 10.143, 12.248], [1.162, 3.162, 7.328], [6.44, 9.789, 7.21], [8.896, 7.831, 11.564], [1.264, 6.266, 10.206], [9.959, 10.158, 10.781], [8.837, 1.728, 7.473], [5.156, 6.067, 6.133], [8.263, 9.516, 9.029], [6.666, 4.734, 7.872], [5.213, 7.354, 9.33], [0.207, 3.585, 11.564], [4.788, 8.552, 5.586], [5.83, 2.398, 12.267], [4.99, 5.771, 9.898], [4.737, 2.256, 7.352], [7.545, 0.72, 11.168], [1.644, 3.34, 8.884], [6.424, 5.077, 6.278], [6.499, 0.895, 12.434], [7.656, 4.821, 10.106], [3.717, 2.325, 13.801], [1.313, 2.356, 11.095], [8.926, 6.031, 8.143], [8.643, 1.626, 9.08], [3.774, 10.405, 6.858], [4.907, 3.352, 13.338], [8.037, 6.982, 12.633], [4.245, 7.67, 8.09], [7.83, 5.786, 5.778], [4.999, 8.318, 10.577], [1.404, 4.589, 6.642], [0.394, 3.547, 13.134], [10.277, 8.697, 11.528], [8.938, 6.659, 6.632], [8.978, 0.225, 6.86], [7.833, 0.333, 16.362], [2.813, 1.052, 8.94], [0.365, 5.015, 10.768], [2.434, 2.402, 9.882], [10.461, 10.112, 16.038], [3.973, 4.905, 10.834], [7.063, 0.917, 13.926], [8.029, 9.513, 7.418], [6.29, 5.674, 18.181], [9.775, 1.648, 23.203], [4.527, 9.481, 22.102], [1.028, 8.042, 23.627], [6.276, 1.646, 23.204], [9.765, 4.994, 19.408], [9.775, 6.897, 23.202], [4.543, 9.906, 20.093], [2.777, 8.364, 21.81], [8.025, 9.484, 22.105], [2.776, 6.894, 23.199], [4.515, 4.162, 19.951], [1.023, 5.601, 23.569], [1.026, 4.23, 22.101], [6.294, 3.618, 19.098], [8.021, 5.604, 23.576], [3.514, 8.691, 18.816], [7.67, 1.887, 19.233], [8.027, 2.796, 23.629], [2.253, 7.082, 18.455], [6.276, 3.116, 21.814], [9.545, 0.898, 18.191], [8.027, 8.045, 23.63], [4.525, 8.042, 23.628], [8.024, 4.234, 22.104], [8.683, 6.769, 18.76], [3.837, 8.82, 15.161], [6.358, 0.078, 19.398], [7.696, 9.212, 20.019], [2.776, 3.114, 21.809], [4.524, 2.793, 23.628], [10.177, 8.536, 14.963], [8.021, 0.354, 23.578], [9.764, 0.395, 21.618], [1.153, 4.655, 20.015], [4.008, 6.62, 16.023], [1.028, 2.792, 23.627], [2.771, 0.39, 21.617], [3.009, 5.554, 19.548], [3.442, 9.341, 17.03], [0.025, 5.89, 17.671], [3.64, 2.575, 17.935], [9.57, 3.219, 18.558], [0.336, 9.01, 12.992], [1.876, 9.758, 19.793], [1.026, 9.48, 22.101], [9.775, 8.368, 21.814], [6.271, 0.393, 21.618], [1.023, 0.351, 23.571], [4.526, 4.231, 22.101], [2.772, 5.64, 21.616], [5.858, 8.813, 18.303], [9.092, 3.387, 11.302], [6.276, 6.894, 23.203], [6.27, 5.643, 21.616], [5.536, 5.313, 16.227], [7.001, 6.373, 15.44], [9.336, 7.599, 16.55], [4.526, 0.351, 23.573], [2.938, 4.519, 17.805], [6.277, 8.367, 21.814], [2.584, 1.532, 19.352], [9.764, 5.644, 21.617], [10.37, 3.749, 15.026], [6.571, 7.343, 19.37], [9.776, 3.118, 21.814], [2.776, 1.645, 23.201], [2.028, 6.22, 16.555], [4.526, 5.6, 23.572], [1.46, 4.666, 15.524], [7.901, 4.463, 20.049], [4.509, 7.049, 19.719], [2.439, 0.461, 20.128], [3.318, 1.875, 16.142], [1.574, 0.476, 12.859], [3.401, 1.448, 14.858], [5.43, 3.535, 17.256], [9.489, 6.836, 17.626], [5.737, 9.476, 15.206], [8.846, 4.892, 15.391], [8.235, 6.046, 15.058], [1.614, 7.772, 15.365], [6.178, 2.803, 9.769], [8.32, 4.531, 11.271], [8.88, 6.848, 14.044], [3.119, 0.15, 14.504], [5.556, 4.084, 14.583], [5.23, 1.76, 18.924], [9.847, 2.07, 15.809], [8.956, 2.018, 18.724]]}, "structure_after_r2SCAN": {"cell_angstrom": [10.5, 10.5, 29.0], "elements": "Si O O O O O O Si O Si O O Si O Si Si O O O O O O O Si O Si Si Si O Si O O Si O Si O O O Si Si O O O O O O Si Si O O O O O O Si Si O O O O O Si Si O O O O Si O Si O Si O Hf Hf O Hf Hf Hf O O Hf Hf O O Hf Hf O Hf O O O O O O O Hf O Hf Hf O O O Hf O O O O O O Hf O O Hf O O O Hf O O O Hf O O O Hf O Hf O O O O O O O Hf Hf O Hf Hf O O O O B O Ag B O B O O B O Ag B O O O O O B", "tags": "000101010101000101100110101010011100000101101001111000110010110010111110122221212221221211212122211112212211221111111222222112211121212112212111111111111111111111", "positions_angstrom": [[4.192, 7.309, 6.492], [10.113, 2.678, 7.168], [5.676, 0.878, 5.37], [4.646, 4.606, 12.271], [7.445, 2.252, 6.876], [4.318, 8.334, 13.162], [2.158, 2.069, 6.647], [5.481, 8.672, 12.145], [2.629, 6.923, 6.265], [10.065, 0.851, 16.29], [1.363, 6.406, 8.593], [2.707, 5.77, 10.869], [7.486, 5.762, 8.826], [6.693, 7.176, 8.713], [5.198, 10.013, 6.189], [8.744, 0.239, 10.027], [8.448, 8.192, 6.626], [8.186, 5.542, 12.266], [6.817, 7.806, 12.522], [10.499, 6.681, 6.225], [5.989, 3.708, 5.502], [3.789, 3.318, 10.224], [1.033, 7.812, 10.59], [3.377, 1.341, 7.442], [8.88, 9.415, 14.163], [1.363, 6.176, 6.965], [7.76, 10.225, 14.941], [5.959, 2.256, 6.252], [5.697, 10.295, 12.161], [1.162, 3.162, 7.328], [6.44, 9.789, 7.21], [9.141, 7.915, 11.482], [1.336, 6.287, 10.194], [10.17, 10.185, 10.587], [8.837, 1.728, 7.473], [5.156, 6.067, 6.133], [8.263, 9.516, 9.029], [6.666, 4.734, 7.872], [5.213, 7.354, 9.33], [0.295, 3.744, 11.6], [4.788, 8.552, 5.586], [6.142, 2.5, 12.273], [4.984, 5.78, 9.857], [4.737, 2.256, 7.352], [7.827, 0.711, 11.25], [1.644, 3.34, 8.884], [6.424, 5.077, 6.278], [6.757, 0.98, 12.458], [7.714, 4.827, 10.112], [4.04, 2.457, 13.814], [1.346, 2.496, 11.13], [8.926, 6.031, 8.143], [8.643, 1.626, 9.08], [3.774, 10.405, 6.858], [5.207, 3.475, 13.323], [8.28, 7.147, 12.611], [4.245, 7.67, 8.09], [7.83, 5.786, 5.778], [5.112, 8.368, 10.552], [1.404, 4.589, 6.642], [0.647, 4.034, 13.118], [10.511, 8.778, 11.392], [8.938, 6.659, 6.632], [8.978, 0.225, 6.86], [8.465, 0.379, 16.285], [2.813, 1.052, 8.94], [0.325, 5.123, 10.688], [2.436, 2.424, 9.907], [11.082, 10.271, 15.688], [4.034, 4.878, 10.829], [7.335, 0.974, 13.941], [8.029, 9.513, 7.418], [7.029, 5.824, 18.081], [10.705, 1.847, 23.034], [5.457, 9.68, 21.933], [1.958, 8.242, 23.457], [7.206, 1.845, 23.034], [10.644, 5.212, 19.243], [10.705, 7.096, 23.033], [5.438, 10.051, 19.915], [3.707, 8.564, 21.64], [8.955, 9.683, 21.936], [3.706, 7.093, 23.03], [5.375, 4.283, 19.774], [1.953, 5.801, 23.399], [1.956, 4.43, 21.931], [7.212, 3.783, 18.961], [8.951, 5.803, 23.406], [4.242, 8.846, 18.781], [8.587, 2.113, 18.918], [8.957, 2.996, 23.46], [3.038, 7.206, 18.361], [7.206, 3.316, 21.644], [10.438, 1.187, 17.818], [8.957, 8.245, 23.46], [5.455, 8.242, 23.459], [8.954, 4.433, 21.934], [9.426, 6.96, 18.732], [4.534, 8.838, 15.198], [7.254, 0.214, 19.166], [8.584, 9.417, 19.845], [3.706, 3.313, 21.639], [5.454, 2.992, 23.458], [10.676, 8.587, 14.834], [8.951, 0.554, 23.408], [10.694, 0.594, 21.449], [2.055, 4.822, 19.786], [4.583, 6.829, 15.875], [1.958, 2.992, 23.458], [3.701, 0.589, 21.448], [3.918, 5.718, 19.389], [4.081, 9.466, 17.002], [0.737, 6.266, 17.54], [4.554, 2.752, 17.909], [10.409, 3.534, 18.148], [0.679, 9.053, 12.814], [2.698, 9.981, 19.7], [1.956, 9.68, 21.932], [10.705, 8.568, 21.645], [7.201, 0.593, 21.448], [1.953, 0.551, 23.401], [5.456, 4.431, 21.931], [3.702, 5.839, 21.447], [6.732, 8.955, 18.131], [9.171, 3.49, 11.431], [7.206, 7.094, 23.033], [7.2, 5.842, 21.447], [6.021, 5.376, 16.234], [7.41, 6.428, 15.283], [9.798, 7.873, 16.502], [5.456, 0.551, 23.404], [4.047, 4.799, 17.531], [7.207, 8.567, 21.645], [3.422, 1.74, 19.246], [10.694, 5.843, 21.448], [10.866, 3.946, 15.059], [7.39, 7.519, 19.256], [10.706, 3.318, 21.645], [3.706, 1.844, 23.031], [2.632, 6.342, 16.472], [5.456, 5.8, 23.403], [2.032, 4.665, 15.658], [8.842, 4.606, 19.884], [5.319, 7.242, 19.62], [3.302, 0.677, 20.03], [4.138, 1.997, 16.169], [2.521, -0.257, 12.975], [4.027, 1.562, 14.901], [6.369, 3.589, 17.132], [10.124, 7.124, 17.549], [6.398, 9.41, 15.212], [9.423, 5.174, 15.491], [8.679, 6.177, 14.991], [2.03, 7.776, 15.257], [6.294, 2.815, 9.843], [8.402, 4.634, 11.303], [9.263, 6.96, 13.936], [3.895, 0.24, 14.58], [5.888, 4.233, 14.529], [6.116, 1.921, 18.88], [10.211, 2.176, 15.394], [9.834, 2.301, 18.36]]}, "run_times": ["melt and quench of 2 cells with the learned potential PET-MAD, 64 runs (162 atoms): 2,825 to 5,617 s each on 4 vCPUs (AMD EPYC, Intel Xeon).", "r²SCAN relaxation, 127 runs (162 atoms): 125 to 1,172 s each on 16 vCPUs (AMD EPYC, Intel Xeon).", "HSE06 single point, 4 runs (162 atoms): 470 to 717 s each on 16 vCPUs (AMD EPYC, Intel Xeon)."]}